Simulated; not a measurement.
{"formula": "AgCuF5", "space_group": "P-1", "property": "orbital make-up of the electronic states", "method": {"name": "r²SCAN+U (U = 3 eV on Cu), with Löwdin's projections of the states", "program": "our DFT code", "known_error": "In our tests on eleven compounds of Cr to Ni, VASP's U, which acts on other orbitals than our DFT code's, gave the d states 1 to 9 points more of the valence edge, in one made the lowest empty state another band's, and moved the d states' centre up by up to 0.4 eV and the anion's p down by up to 0.6 in the five where those were compared, while another choice of orbitals often changes a share by 10 to 60% of itself."}, "notes": ["Our DFT code projects the states on free atoms' orbitals, made orthogonal by Löwdin's method, and our own script averages over energy, so counts and shares are approximate.", "A shell's centre is the mean energy of the middle 80% of its filled states, over all its element's atoms, and its marks are the means around their 10% and 90% points. Its count includes its share of the bonds, so a formally empty shell has one too.", "What a shell has below the lowest energy that is counted, as in the 2s bands of N, O and F, is left out, so its count can be short.", "Energies are from the valence-band top, and states are counted down to −12 eV. A shell may have gaps between its marks, so its centre is a mean and needn't be a level. Weight in a distant band can pull a mark far out, and the centre too.", "The U lowers the filled states of the shell that it acts on and raises the empty ones, so these figures depend on its size.", "The shares of the highest filled and the lowest empty state are means over any states that are degenerate with them. Those within 0.3 eV can differ, since a flatter band nearby can outweigh that state.", "The rest of the states lies in shells that aren't named, such as most elements' outer s, or in no orbital, as between the atoms. Most metals' empty p shells aren't projected on, so their neighbours' counts and shares take in part of that weight.", "The remaining notes are on the crystal's structure and ground state.", "In our tests on five chlorides and bromides, the gap in r²SCAN with a U was up to 1.5 eV too narrow. We have tested no fluoride, whose gap may be several eV too narrow.", "r²SCAN+U can choose the wrong magnetic order, or give one to a crystal that really has none.", "Where Cu is beyond divalent, the gap and the moments can be false: r²SCAN with a U gave both to LaCuO₃, whose films are paramagnetic metals (Wang et al., arXiv:2504.07369, 2025)."], "caution": "The crystal's structure or ground state is in some doubt; see the notes after the results.", "values": {"filled_shells": {"Ag 4d": {"electrons_per_atom": 9.0, "centre_eV": -3.36, "lower_mark_eV": -6.0, "upper_mark_eV": -1.0}, "Cu 3d": {"electrons_per_atom": 9.0, "centre_eV": -3.23, "lower_mark_eV": -5.6, "upper_mark_eV": -1.0}, "F 2p": {"electrons_per_atom": 5.6, "centre_eV": -2.94, "lower_mark_eV": -5.6, "upper_mark_eV": -1.1}}, "shares_within_0.3_eV_of_the_valence_band_top_percent": {"Cu 3d": 49, "F 2p": 39, "Ag 4d": 9, "the rest": 3}, "shares_within_0.3_eV_of_the_conduction_band_bottom_percent": {"F 2p": 47, "Ag 4d": 42, "Cu 3d": 6, "the rest": 4}, "shares_of_the_highest_filled_state_percent": {"Cu 3d": 55, "F 2p": 38, "Ag 4d": 4, "the rest": 3}, "shares_of_the_lowest_empty_state_percent": {"F 2p": 44, "Ag 4d": 41, "Cu 3d": 10, "the rest": 6}}, "structure": {"cell": {"a": 3.74, "b": 5.386, "c": 5.17, "alpha": 95.44, "beta": 106.21, "gamma": 104.99}, "sites": [["Ag", "1a", 0, 0, 0], ["Cu", "1g", 0, 0.5, 0.5], ["F", "1h", 0.5, 0.5, 0.5], ["F", "2i", 0.0568, 0.2998, 0.8235], ["F", "2i", 0.2362, 0.84, 0.7571]], "relaxed_in": "r²SCAN+U (U = 3 eV on Cu)", "starting_structure": "a calculated one, made by putting other elements into a structure from the Materials Project or the Crystallography Open Database and relaxing it with the learned potential PET-OMat"}, "ground_state": {"method": "r²SCAN+U", "program": "our DFT code", "energy_above_hull_meV_per_atom": 1, "magnetic_order": "antiferromagnetic"}, "notes_on_the_results": {"notes": ["The remaining notes are on the crystal's structure and ground state.", "The electrons with a U may settle in several states, and this is the lowest that a search found in this cell."]}, "run_times": {"this_property": ["Our DFT code, r²SCAN+U single point with density of states (14 atoms, 180 k-points, 1,056-point k-mesh for the density of states, spin-polarised): 91 s on 16 vCPUs (Intel Xeon)."]}}